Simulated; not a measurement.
{"formula": "AuZn2Sn4", "space_group": "R-3m", "property": "Bader charges", "method": {"name": "r²SCAN, with Bader's analysis of the density", "program": "our DFT code", "known_error": "In our tests on over 100 crystals, our DFT code's and VASP's mean charges of an element differed by 0.01 e in the median, and by about 0.3 e at most, in perchlorates, where our DFT code's match a calculation with all the electrons."}, "notes": ["Sites are numbered by element in the order of the structure's list, and are given only where an element's atoms differ by 0.05 e or more.", "A Bader charge is not an oxidation state: in a salt it's usually smaller, and in an alloy it also counts how the atoms share the space.", "Our own script averages the atoms' charges, and gives any maximum of the density on a bond between two like atoms of a non-metal or metalloid to those atoms.", "Electrons between the atoms, as in an electride, count as an atom's unless the density has a maximum there.", "The values leave out spin–orbit coupling.", "The remaining notes are on the crystal's structure and ground state.", "r²SCAN puts grey tin, the reference for Sn, about 0.1 eV per atom too far below white tin, the metal (against the real difference in Mehl et al., arXiv:2010.07168). So a metal's formation energy can be about 0.1 eV too high for each Sn atom, as our fit to measured intermetallics also finds, with a wide scatter. That changes its energy above the hull only where elemental Sn is a competing phase."], "structure": {"cell": {"a": 4.526, "c": 27.798}, "sites": [["Au", "3a", 0, 0, 0], ["Zn", "6c", 0, 0, 0.0948], ["Sn", "6c", 0, 0, 0.1981], ["Sn", "6c", 0, 0, 0.3759]], "relaxed_in": "r²SCAN", "starting_structure": "a calculated one from the Alexandria database"}, "values": {"mean_charges_e": {"Au": -0.97, "Zn": 0.13, "Sn": 0.18}, "charges_of_unlike_sites_e": {"Sn1": -0.01, "Sn2": 0.37}, "mean_basin_volumes_Å3": {"Au": 24.6, "Zn": 16.4, "Sn": 26.7}}, "ground_state": {"method": "r²SCAN", "program": "our DFT code", "energy_above_hull_meV_per_atom": 121, "magnetic_order": "none"}, "run_times": {"this_property": ["Our DFT code, r²SCAN single point with Bader charges (7 atoms, 578 k-points): 35 s on 4 vCPUs (Intel Xeon)."]}}